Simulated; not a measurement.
{"formula": "Ti6NiRh5", "space_group": "Immm", "property": "Bader charges", "method": {"name": "r²SCAN, with Bader's analysis of the density", "program": "our DFT code", "known_error": "In our tests on over 100 crystals, our DFT code's and VASP's mean charges of an element differed by 0.01 e in the median, and by about 0.3 e at most, in perchlorates, where our DFT code's match a calculation with all the electrons."}, "notes": ["Sites are numbered by element in the order of the structure's list, and are given only where an element's atoms differ by 0.05 e or more.", "A Bader charge is not an oxidation state: in a salt it's usually smaller, and in an alloy it also counts how the atoms share the space.", "Our own script averages the atoms' charges, and gives any maximum of the density on a bond between two like atoms of a non-metal or metalloid to those atoms.", "Electrons between the atoms, as in an electride, count as an atom's unless the density has a maximum there."], "caution": "The crystal's structure or ground state is in some doubt; see the notes after the results.", "structure": {"cell": {"a": 4.145, "b": 6.744, "c": 12.453}, "sites": [["Ti", "4g", 0, 0.2466, 0], ["Ti", "8l", 0, 0.2516, 0.3355], ["Ni", "2b", 0, 0.5, 0.5], ["Rh", "2c", 0.5, 0.5, 0], ["Rh", "4i", 0, 0, 0.1624], ["Rh", "4j", 0.5, 0, 0.331]], "relaxed_in": "r²SCAN", "starting_structure": "a calculated one from the Alexandria database"}, "values": {"mean_charges_e": {"Ti": 1.4, "Ni": -0.96, "Rh": -1.49}, "charges_of_unlike_sites_e": {"Rh1": -1.54, "Rh2": -1.53, "Rh3": -1.43}, "mean_basin_volumes_Å3": {"Ti": 9.7, "Ni": 15.5, "Rh": 20.1}}, "ground_state": {"method": "r²SCAN", "program": "our DFT code", "energy_above_hull_meV_per_atom": 39, "magnetic_order": "antiferromagnetic"}, "notes_on_the_results": {"notes": ["The remaining notes are on the crystal's structure and ground state.", "DFT often gives a metal weak moments that the real one lacks, so this one's may not be real."]}, "run_times": {"this_property": ["Our DFT code, r²SCAN single point with Bader charges (24 atoms, 240 k-points, spin-polarised): 3.2 min on 16 vCPUs (AMD EPYC)."]}}